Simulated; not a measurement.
{"film": "amorphous In–Ga–Zn oxide (In:Ga:Zn = 5:1:6)", "defect": "an oxygen vacancy", "series": "Oxygen vacancies in amorphous In–Ga–Zn oxide (In:Ga:Zn = 5:1:6), from site to site", "method": "Plane-wave PAW DFT in our DFT code, at the one k-point (¼, ¼, ¼) and at the film's own fixed lattice. r²SCAN found the structures, with the middle of a smooth cutoff at 330 eV in the searches and then at 540 eV. HSE06, DD-PBE0 and HISS are single points at those structures, at 510 eV. DD-PBE0 has 1/ε∞ = 0.256 of exact exchange, by the film's calculated ε∞, and HISS is a double range-separated hybrid. An even number of electrons was relaxed without spin, and then tested for a lower magnetic state in r²SCAN, but in the hybrids only at saddles with a narrow gap. \"HSE06, relaxed\" is no single point, but has each structure converged again in HSE06. At each charge DFT relaxed starting structures about the site, and for a full shell that stayed there a learned potential proposed more. The lowest form at the site was taken, which needn't be the lowest in the cell. Where hops were searched, it then settled, step by step, into any lower minimum that it reaches with its electrons kept, either over less than 0.2 eV or, if that minimum is no hop away, by a way no higher than its lowest hop. Values are for the settled form unless they say otherwise. A vacancy lies at that O site of the perfect film which is left over when all O are matched to those by the least movement, so it can move while trapped electrons stay on some of the same metals. An ionised one often settles at another site, and its main level then includes that move. Annealing, which wasn't done, would let an ionised one find lower sites and the glass close up further about it, and so raise its levels. A formation energy has the Fermi level at the conduction edge, counts O from ½O₂ and H from ½H₂ at rest, and has Kumagai and Oba's correction for a charge's images. A level (q/q′) is the Fermi level at which those charges tie. Levels are counted from the same method's conduction edge in the perfect cell, with its atoms at rest, so a negative one is in the gap and a positive one in the band. That edge is at Γ, from a 2×2×2 mesh. Electrons that spread over more than a quarter of the atoms are the band's, and give no value. Atoms' shares and charges, lengths and harmonic wavenumbers are r²SCAN's. A free energy adds the ideal gas and three modes for each atom that comes or goes, and no other change in the film's vibrations or edges. To see whether the glass itself had relaxed, each full shell's form was undone, with any missing O put back in the best of up to 25 holes. A form one hop away wasn't, and may include such a gain. It's the end of one of the lowest few hops, and others may end lower. In, Ga and Zn count as bonded to O within 2.65, 2.35 and 2.5 Å, and to H within 2.45, 2.2 and 2.25. A bond to O is broken or made if it passes that by 0.15 Å on both sides. Coordinates are in Å from the O, the vacant site, the H or the middle of two H.", "film's_making": "The film is modelled by 7 cubic, periodic and stoichiometric cells of 162 atoms, with no surface and no hydrogen of their own. A learned potential cooled each from a melt, at 10 K/ps from 1,900 to 700 K, at no pressure. 1 more of this film's cells was dropped for beginning to crystallise. r²SCAN relaxed the cells to zero pressure, though a cube keeps a shear stress of about 1 GPa, and aged them: it put a vacancy (neutral, and +2) or a proton at each O, or a hydride beside each metal atom, relaxed, undid that and relaxed again, and kept any form that was over 0.04 eV lower with no O–O or metal–metal bond. A wider search can still find lower ones. A sputtered or ALD film isn't made so, and its structure may differ.", "known_errors": "At 34 sites r²SCAN's search was repeated with twice the effort and another seed. Of their 60 forms, 49 kept their energy within 0.05 eV. Seven came out lower, by up to 0.4 eV (about 30% of r²SCAN's gap), and four higher, by up to 0.75. Forms in five compositions were relaxed again in cells eight times as large, in r²SCAN at the lower cutoff and with no new search. Some bare vacancies then gave their electrons to the band, and fell by 0.4 to 1.5 eV (30% of r²SCAN's gap or more), so the small cell can hold forms that a film wouldn't. They were all three neutral ones whose filled level lay within 0.3 eV of the conduction edge, three of 13 from there to 0.7, and seven of nine at +1 within 0.6, but none of 13 deeper forms. With electrons kept at the defect, 39 levels moved by 0.05 eV (root mean square; 4% of that gap), and 81 formation energies by 0.06, but 20 others, in which more than five atoms move over 0.5 Å, by 0.18 (15%). At the same structures, 16 r²SCAN levels differed in VASP by 0.04 eV, and 40 formation energies by 0.07 (root mean squares; 3 and 5% of the gap). From each method's conduction edge, 29 levels lay on average 0.57 eV higher in r²SCAN than in the RPA with G₀W₀'s edge, and 0.40 higher in HSE06 (19 and 14% of G₀W₀'s gap). DD-PBE0's and HISS's differed from the RPA's by 2 and 5% of it (root mean squares), though their gaps are 17% wider. Where the ionised vacancy barely stays at its site, how far it settles depends on the search. ", "lab_check": "We found no measured thermodynamic level or formation energy of this defect in an amorphous film, so those and their trends with composition are unchecked. In crystalline ZnO, each method makes the vacancy deep, with no stable +1 charge, as is observed. Its filled level's depth there was 32% (1.0 eV) less than its absorption peak's energy in HSE06, which misses our bar of 0.8 eV, and 9 to 11% less in DD-PBE0 and HISS. With no bar set, 53 neutral vacancies' filled levels in amorphous InGaZnO₄ were compared with the mean optical depths of states in two sorts of transistor, which were put down to vacancies only by comparison with DFT. On average HSE06's were 17 and 31% too shallow, DD-PBE0's 36 and 13% too deep, and HISS's within 15%. HSE06's gap of amorphous InGaZnO₄ is 21% under measured ones, and DD-PBE0's and HISS's are 8 to 9% over.", "cell": {"atoms": "In30 Ga6 Zn36 O90", "side_Å": 12.66, "film's_density_g/cm³": 6.14}, "site": "cell 1, site 103 (In2Zn), an O that was chosen at random, apart from its cell's others", "that_O_in_the_perfect_film": {"its_metals_(and_how_many_O_each_has)": "Zn at 1.95 Å (5 O), In at 2.08 Å (6 O), In at 2.18 Å (6 O)", "Bader_charge_e": -1.26, "electron's_potential_energy_over_the_mean_at_O_eV": 0.53, "atoms_within_3.5_Å_xyz": "O 0.00 0.00 0.00; Zn -1.13 -1.47 0.58; In 0.57 1.55 1.28; In 0.86 -1.11 -1.66; O -0.89 -2.32 -1.32; O -0.30 2.38 -1.72; O 2.52 -1.55 -0.10; O -2.50 0.31 1.61; O 1.73 -0.22 2.48; Zn -1.29 1.00 -2.69; O 2.31 2.17 -0.04; O 0.04 -2.90 1.39; O 2.40 0.44 -2.11; Zn -3.23 0.90 -0.13; In 3.41 0.38 -0.17; O -2.88 0.22 -1.92"}, "cell's_gap_eV": {"r²SCAN": 1.02, "HSE06": 2.11, "DD-PBE0": 2.85, "HISS": 3.02, "HSE06, relaxed": 2.17}, "calculated_static_permittivity_in_the_correction": 13.6, "charges": [{"charge": "+2", "starting_structures": "28, of which 2 went to another place or bonding", "film's_change": {"furthest_move": "O by 1.12 Å", "move_over_0.5_Å": "7 O, 3 Zn and 1 Ga", "bonds_broken": "1 In–O, 1 Ga–O and 5 Zn–O", "bonds_made": "3 In–O, 1 Ga–O and 4 Zn–O"}, "atoms_within_3.5_Å_xyz": "Zn -1.43 -1.44 0.69; O -0.24 1.95 -1.33; In 0.81 1.79 1.35; In 0.93 -1.35 -1.82; O -0.86 -2.20 -1.11; O -0.08 -2.01 1.86; O 2.08 0.19 1.83; O 2.31 -1.62 -0.16; O -2.38 0.26 1.51; Zn -1.27 0.84 -2.64; O 2.31 0.35 -2.04; O 2.44 2.25 -0.08; In 3.33 0.29 -0.05; O -2.90 0.19 -1.88; Zn -3.35 0.89 -0.15; In 1.99 -2.09 1.94", "formation_energy_eV": {"r²SCAN": 2.56, "HSE06": 2.74, "DD-PBE0": 3.42, "HISS": 3.83, "HSE06, relaxed": 2.8}, "of_which_the_images'_correction_in_r²SCAN_eV": 0.33, "a_lower_form_one_hop_away": {"hop": "the vacancy moves", "barrier_in_r²SCAN_eV": 0.38, "formation_energy_eV": {"r²SCAN": 1.58, "HSE06": 1.72, "DD-PBE0": 2.39, "HISS": 2.69, "HSE06, relaxed": 1.81}}}, {"charge": "+1", "starting_structures": "1, of which 1 gave electrons to the conduction band", "no_form": "r²SCAN found none here, and the hybrids weren't tried."}, {"charge": "0", "starting_structures": "58, of which 51 gave electrons to the conduction band and 7 went to another place or bonding", "no_form": "r²SCAN found none here, and the hybrids weren't tried."}], "level_(+2/0)_from_the_conduction_edge_eV": "None was found: in r²SCAN no starting structure held further electrons at the defect while that stayed at its site, so there it's a shallow donor.", "notes": ["At charge +2, the film doesn't go back once the defect is undone, but in r²SCAN stays 0.23 eV over where it began."], "note_on_the_runs": "A run of rough relaxations has up to four, with the time of all and the steps of the longest.", "run_times": ["rough r²SCAN relaxations of a search, in our DFT code, 24 runs (161 to 162 atoms): 39 to 514 s each on 8 vCPUs (AMD EPYC).", "relaxations with a learned potential, and not DFT (161 atoms): 6 s on one shared H100.", "rough r²SCAN relaxations of a search, in our DFT code, 10 runs (161 atoms): 323 to 820 s each on 4 vCPUs (AMD EPYC, Intel Xeon).", "r²SCAN relaxation and single point, in our DFT code, 2 runs (161 to 162 atoms): 267 to 277 s each on 8 vCPUs (AMD EPYC).", "single points in HSE06, DD-PBE0, HISS, with the search for lower states, in our DFT code, 2 runs (161 to 162 atoms): 40 s each on one H200.", "HSE06 relaxation and single point, in our DFT code, 2 runs (161 to 162 atoms): 21 to 27 s each on one H200.", "the molecule O₂ in each method, in our DFT code (2 atoms): 66 s on one H200.", "r²SCAN force constants by finite differences, in our DFT code (162 atoms): 220 s on 8 vCPUs (AMD EPYC).", "r²SCAN relaxation and single point, in our DFT code (162 atoms): 11 s on one H100.", "single points in r²SCAN, HSE06, DD-PBE0, HISS, with the search for lower states, in our DFT code (162 atoms): 117 s on one H200.", "single points in HSE06, with the search for lower states, in our DFT code (162 atoms): 35 s on one H200."]}